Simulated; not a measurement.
{"formula": "MgHgSe2", "space_group": "Pna2_1", "property": "large polarons", "method": {"name": "r²SCAN+rVV10, by Fröhlich's model and Feynman's solution of it, from the band masses, the Born charges and the vibrations at Γ, with the response to a field in r²SCAN", "program": "dft", "known_error": "In our tests on six simple semiconductors and halides, the electrons' coupling lay within 20% of the value that follows from measurements in five (listed by Devreese, arXiv:cond-mat/0004497) and was half of it in CuCl (whose measured phonon we took from memory), and holes, edges of d or f bands and compounds of Pb, Bi or Po weren't tested."}, "notes": ["Spin–orbit coupling is left out. Where an edge is made of the levels of Hg or Se, other than s levels, it can change that carrier's mass severalfold, and the other values change with the mass.", "Masses are in electron masses, at the polar phonons' energy from each band edge, and α is the Fröhlich coupling. The model leaves out short-range forces, which can trap a carrier whatever its α.", "The remaining notes are on the crystal's structure and ground state.", "The gap in r²SCAN+rVV10 is typically 20 to 30% too narrow, by our tests."], "caution": "Some of these results are doubtful; see the notes after them.", "structure": {"cell": {"a": 7.405, "b": 8.5, "c": 6.979}, "sites": [["Mg", "4a", 0.084, 0.1243, 0], ["Hg", "4a", 0.0863, 0.6238, 0.0024], ["Se", "4a", 0.0766, 0.119, 0.3673], ["Se", "4a", 0.0884, 0.6323, 0.3841]], "relaxed_in": "r²SCAN+rVV10", "starting_structure": "a calculated one from the Alexandria database"}, "values": {"electron_frohlich_coupling": null, "electron_polaron_binding_meV": null, "electron_polaron_mass_m_e": null, "hole_frohlich_coupling": null, "hole_polaron_binding_meV": null, "hole_polaron_mass_m_e": null, "mean_longitudinal_polar_phonon_meV": null}, "ground_state": {"method": "r²SCAN+rVV10", "program": "dft", "energy_above_hull_meV_per_atom": 37, "magnetic_order": "none"}, "notes_on_the_results": {"notes": ["A polar vibration is so soft that the coupling depends on small errors in the forces. The lowest polar one lies at 22 cm⁻¹, and its kinetic energy is 81% Hg and 18% Se. Adding (2.5 meV)² to the square of each vibration's energy changes the coupling by more than our limit of 8%.", "ε∞ is 6.34 and ε₀ is 12.0, and 1/ε∞ − 1/ε₀, as a mean over directions, is 0.0741. The longitudinal polar modes that screen most lie between 7 and 39 meV. One mean stands for them only roughly. Of all this, only ε∞ counts as a value.", "Electrons, at Γ: the conductivity mass is 0.14, and α uses ⟨√m⟩² = 0.14. Summed over the polar modes, α is 0.80, and with a mean phonon of 19 meV the length √(ħ/2mω) is 38.2 Å. The polaron is bound by 15.2 meV, and its mass is 0.16. None of these numbers for the electrons counts as a value, since they rest on that soft vibration.", "Holes, at Γ: the conductivity mass is 0.64, and α uses ⟨√m⟩² = 0.78, over 2 bands. Summed over the polar modes, α is 1.93, and with a mean phonon of 19 meV the length √(ħ/2mω) is 16.2 Å. The polaron is bound by 36.6 meV, and its mass is 1.2. With the band's anisotropy, the coupling is taken to add to the polaron's mass as α = 2.95 would in a round band. The bands' mixing, which is left out, would make the polaron heavier. By direction and band, the masses run from about 0.15 to 2.1 or more, so one mass stands for them only roughly. None of these numbers for the holes counts as a value, since they rest on that soft vibration.", "With so narrow a calculated gap, ε∞ and a light band's mass can be far off, and the polarons' values with them."]}, "run_times": {"this_property": ["r²SCAN+rVV10 finite-difference Γ-point phonons with their ground state (16 atoms, 54 k-points): 12 min on 16 vCPUs (Intel Xeon).", "r²SCAN DFPT permittivity and Born charges with their ground state (16 atoms, 54 k-points, 128-point k-mesh for the density and further k-points of its own for the field's response): 5.5 min on 16 vCPUs (Intel Xeon).", "r²SCAN+rVV10 single point with band energies (16 atoms, 24 k-points, bands at 56 k-points): 38 s on 16 vCPUs (Intel Xeon).", "Together these used 4.7 vCPU-hours."]}}